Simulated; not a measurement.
{"title": "A matched pair for the selective deposition of Mo: MoCl₅, with no inhibitor, on Mo(110) and on methoxylated cristobalite", "precursor": "MoCl₅ [molybdenum pentachloride]", "co-reactant": "H₂ [hydrogen]", "series": ["Selective deposition: each precursor, with no inhibitor, on two surfaces. The first is bare Mo(110), and the second is α-cristobalite SiO₂(101) with 4.9 OCH₃ per nm²", "Selective deposition: MoCl₅ [molybdenum pentachloride], with no inhibitor, on two surfaces. The first is bare Mo(110), and the second is each member in turn"], "method": "Plane-wave PAW DFT, on periodic slabs. Learned potentials quenched any glass and proposed the poses and paths, and r²SCAN+rVV10 refined the lowest, so it gives the structures, bond lengths and charges. The other functionals' energies are single points on those structures, with hybrids only where the slab has a gap. A lower pose or path may exist, and only a few sorts of first reaction were searched.", "known_errors": "Such calculations failed our test of whether they predict a measured selectivity. A kinetic rule, which we fixed beforehand, turned their energies into a call of growth on one surface, on the other, or with no selectivity. It was right for 22 of 50 published cases (44%), where always saying “no selectivity” is right for 25. Of the 25 selective cases it got 6 and had 3 backwards, and it called 9 of the other 25 selective. Where all the functionals agreed it was right for 19 of 38. On 24 further cases it got 11, as does that same guess. This tests the slabs, the energies and that rule together, and says nothing of any one energy's accuracy. The simpler comparisons of rates that are given here weren't tested themselves, and neither they nor the methods' agreement should be read as a forecast of whether or where a film grows. Each surface is one small, ideal patch, which is taken to stay as it is. A rate is that of the most reactive site that was found, however scarce, so a face with few such sites can seem as reactive as one with many. Steps, grain boundaries, dirt, later reactions, the precursor's decomposition in the gas and the growth of nuclei are left out, so a ratio of first steps' rates isn't a film's selectivity. This method's transition states missed our check against measurements: r²SCAN+rVV10 put 18 of 19, mostly of small molecules on silicon and metals, lower against the gas than experiments do, and was off by 0.38 eV on average (76% of their mean size, or 3.7 decades in a rate at 250 °C), and rev-vdW-DF2 by 0.30 eV (59%). A second check judged r²SCAN+rVV10's mean errors by pass marks that we fixed beforehand. Its measurements are mostly of small molecules, and its desorptions mostly of weakly bound ones, near 200 K. The 55 free-energy barriers to desorption from metals were 22% off, mostly too high, which passes, but is no better than guessing one value for all (rev-vdW-DF2 was 30% off, mostly too low, and misses). Without Au and Ag r²SCAN+rVV10's error is 32%, which would miss. The 31 on bare oxides and graphite were 18% off, which passes (rev-vdW-DF2 was 29% off, and misses). The 20 prefactors of desorption were 1.5 decades off, mostly too high, which only just passes, but is no better than guessing one value for all. The 16 free-energy barriers to a first reaction on metals were 26% off, mostly too low, which misses (rev-vdW-DF2 was 26% off, mostly too low, and misses). The 14 free-energy barriers to a layer's decomposition on metals were 51% off, mostly too high, which misses, and is no better than guessing one value for all (rev-vdW-DF2 was 50% off, and misses). The worst was four times too high, in a perfect layer that left its fragments no free site, and 3 more layers gave no value. The 10 chances that a precursor reacts at a collision were 4.2 decades off, too high in 8, which misses, and is no better than guessing one value for all (rev-vdW-DF2 was 4.0 decades off, too high in 8, and misses). About half of those references are our estimates from the dose that saturates a face, whereas the calculation is for its best site. The 12 chances that H₂ or CH₄ reacts at a collision with a metal were 1.6 decades off, too high in 12, which passes (rev-vdW-DF2 was 1.0 decades off, too high in 10, and passes). The 43 full layers' densities were 27% off, which misses. On metals the outcome was right for 42 of 43 molecules that react on heating, and 18 of 27 that leave whole, which misses. Another 5 of its slowest cases hadn't ended. No rate was checked for a precursor of Mo, Ru or Hf, on a native oxide, or for any precursor on a layer.", "definitions": "Energies are electronic ones, in eV, with no zero-point term. A binding energy, a top and a reaction energy count from the surface and the molecule apart, and are negative where they lie lower. A reaction's top is its highest saddle, or what stands in for one, and its products may lie higher still. Its barrier is that top above the whole molecule's bound state, as it's given. No barrier was searched between that state and the gas or a path's start, so the desorption barrier is taken as the binding's size. A reaction's values are those of the site where its path was followed, and its product may lie lower at another. A table of the fastest reaction's rates takes each method's own fastest at each temperature. A star marks what is bound to the surface, and ·H a molecule or ligand that has taken up a hydrogen.", "rates": {"about": "Rates are by transition-state theory, from each named method's energies on r²SCAN+rVV10's structures, with a value for each temperature. The spread is the range of the methods' logarithms. rev-vdW-DF2 and optB88-vdW are close kin, so their agreement shows little. Gases are ideal, with their translation, rigid rotation, symmetry number and spin. Calculated vibrations are r²SCAN+rVV10's harmonic ones, of the whole molecule and of the surface's light atoms that it engages. A small imaginary one counts as real, and any under 50 cm⁻¹ is raised to that. Estimated vibrations come from a rule of ours, which turns a gas's rigid motions into soft vibrations and is fitted to calculated ones, so their prefactors are only typical ones. On 919 calculated states, most of them outside that fit, it misses the free energy's thermal part by 12% on average (about 13-fold in a rate at 280 °C), and by far more with bulky ligands, so it's shifted to match a like calculated state where there is one. Every site is taken to cover 0.2 nm², to match the calculated one, to ignore its neighbours and to trap each molecule that strikes it while it's empty. Desorption follows from that by detailed balance. “At once” marks a constant over kT/h, about 10¹³ s⁻¹, where this theory fails and no spread is given. A reaction's rate is how fast an unreacted site is converted for good, if that were its only reaction. A product can fall back until its by-product leaves, or until a further step uses it up, which is assumed to take a second. Only the time that a site spends unreacted is counted, so a rate can exceed that step's. A reaction with no barrier, whose product lies below the bound molecule, is taken straight from the gas, with no wait as that molecule, so its rate is an upper limit. An H atom that splits off an arriving molecule on a metal is assumed not to return. The rate includes the wait for a molecule, so it can't exceed the collisions, and methods that all reach that limit may still differ on the barrier. Tunnelling, other conformers and a weakly bound molecule's free gliding are left out, so the spread isn't the whole error. These are single steps on an ideal face, and not rates of growth.", "celsius": [250, 400, 550], "pressures_Pa": {"precursor": 10, "co-reactant": 100}}, "surfaces": {"Mo(110)": {"is": "bare Mo(110)", "work_function_eV": {"r²SCAN+rVV10": 4.74}}, "methoxylated cristobalite": {"is": "α-cristobalite SiO₂(101) with 4.9 OCH₃ per nm²", "slab's_band_edges_from_the_vacuum_eV": {"r²SCAN+rVV10": {"highest_filled": -6.72, "lowest_empty": -0.47}, "HSE06-D3(BJ)": {"highest_filled": -7.58, "lowest_empty": -0.55}}}}, "precursor_on_the_clean_surfaces": {"Mo(110)": {"cell": "1.12 nm², 64 atoms before the gas, 3×3 k-points and 510 eV", "doubts": ["Some of these results are doubtful; see the notes after them."], "whole_molecule": {"held_by": "4 bonds between its Mo and the face's Mo and 8 bonds between its Cl and the face's Mo", "shortest_distances_Å": {"its Mo to the face's Mo": 2.58, "its Cl to the face's Mo": 2.41}, "its_most_stretched_bond": "Mo–Cl, by 16%", "bader_charge_of_the_bound_molecule_e": -1.8, "binding_energy_eV": {"r²SCAN+rVV10": -6.78, "rev-vdW-DF2": -6.31, "optB88-vdW": -6.23, "spread": "0.55 eV (8%)"}, "vibrations": "calculated", "desorption": {"log10_prefactor_per_second_at_400_C": 17.4, "log10_rate_constant_per_second": {"r²SCAN+rVV10": [-46.6, -32.3, -23.3], "rev-vdW-DF2": [-42.0, -28.8, -20.4], "optB88-vdW": [-41.3, -28.2, -19.9], "spread": [5.3, 4.1, 3.4]}}}, "fastest_reaction_by_r²SCAN+rVV10_at_400_C": {"equation": "MoCl₅ → MoCl₄* + Cl*", "doubts": ["Some of these results are doubtful; see the notes after them."], "sort": "scission of its Mo–Cl bond", "bader_charge_of_the_gas's_atoms_at_its_end_e": -2.19, "reaction_energy_eV": {"r²SCAN+rVV10": -7.56, "rev-vdW-DF2": -6.98, "optB88-vdW": -6.85, "spread": "0.71 eV (9%)"}, "vibrations": "calculated", "notes_on_the_results": {"doubts": ["No barrier was found on the path to its product, so its rate is an upper limit."]}}, "log10_rate_of_the_fastest_reaction_per_site_per_second": {"r²SCAN+rVV10": [4.1, 4.1, 4.0], "rev-vdW-DF2": [4.1, 4.1, 4.0], "optB88-vdW": [4.1, 4.1, 4.0], "spread": [0.0, 0.0, 0.0]}, "notes_on_the_results": {"doubts": ["The search for poses also met a reacted state (MoCl₅ → MoCl₃* + Cl* + Cl*) at about -7.7 eV in r²SCAN+rVV10, below the bound molecule and every product on the surface that is given. No path to it is given, so the molecule may be held more firmly than these values and rates suggest."]}}, "methoxylated cristobalite": {"cell": "1.63 nm², 136 atoms before the gas, 1×1 k-points and 540 eV", "doubts": ["Some of these results are doubtful; see the notes after them."], "whole_molecule": {"held_by": "1 bond between its Mo and the face's O", "shortest_distances_Å": {"its Mo to the face's O": 2.25}, "its_most_stretched_bond": "Mo–Cl, by 3%", "bader_charge_of_the_bound_molecule_e": -0.11, "binding_energy_eV": {"r²SCAN+rVV10": -0.82, "rev-vdW-DF2": -0.61, "optB88-vdW": -0.89, "HSE06-D3(BJ)": -0.82, "spread": "0.28 eV (34%)"}, "vibrations": "calculated", "desorption": {"log10_prefactor_per_second_at_400_C": 17.4, "log10_rate_constant_per_second": {"r²SCAN+rVV10": [10.8, 12.3, 13.2], "rev-vdW-DF2": [12.8, "at once", "at once"], "optB88-vdW": [10.2, 11.8, 12.8], "HSE06-D3(BJ)": [10.8, 12.3, "at once"], "spread": [2.6, null, null]}}}, "fastest_reaction_by_r²SCAN+rVV10_at_400_C": {"equation": "OMe* + MoCl₅ → Cl* + MoCl₄(OMe)", "doubts": ["Its top is the highest structure on the lowest way through all that DFT's search calculated, and may be no true saddle.", "Some of these results are doubtful; see the notes after them."], "sort": "a swap of its Cl for the face's OMe", "lengths_at_its_top_Å": {"O–Si, parting": 1.77, "Mo–O, forming": 2.17, "Cl–Si, forming": 2.61}, "barrier_eV": {"r²SCAN+rVV10": 1.23, "rev-vdW-DF2": 1.19, "optB88-vdW": 1.24, "HSE06-D3(BJ)": 1.22, "spread": "0.05 eV (4%)"}, "reaction_energy_with_the_by_product_in_the_gas_eV": {"r²SCAN+rVV10": -0.02, "rev-vdW-DF2": 0.02, "optB88-vdW": 0.06, "HSE06-D3(BJ)": -0.05, "spread": "0.11 eV"}, "desorption_barrier_of_the_by_product_eV": {"r²SCAN+rVV10": 0.68, "rev-vdW-DF2": 0.58, "optB88-vdW": 0.82, "HSE06-D3(BJ)": 0.72, "spread": "0.24 eV (35%)"}, "vibrations": "calculated and estimated", "log10_prefactor_per_second_at_400_C": 11.5, "notes_on_the_results": {"doubts": ["An approximate top stands in for its transition state, so its rate is rough."]}}, "log10_rate_of_the_fastest_reaction_per_site_per_second": {"r²SCAN+rVV10": [-7.0, -5.9, -5.2], "rev-vdW-DF2": [-8.6, -7.1, -6.2], "optB88-vdW": [-6.5, -5.5, -4.8], "HSE06-D3(BJ)": [-6.9, -5.9, -5.1], "spread": [2.1, 1.6, 1.4]}, "other_reactions": [{"equation": "MoCl₅ → MoCl₄* + Cl*, opening one of the face's Si–O bonds", "doubts": ["Some of these results are doubtful; see the notes after them."], "r²SCAN+rVV10": {"reaction_energy_eV": 0.98}, "notes_on_the_results": {"doubts": ["At 400 °C its product mostly falls back.", "Another proposed path, which might be lower, came to nothing in DFT.", "A path with a saddle 0.45 eV lower was passed over, for its poorer product or its other stages."]}}], "notes_on_the_results": {"doubts": ["D3's coefficients for Mo switch near these structures, by a step of about 0.08 eV for each such atom, so HSE06-D3(BJ)'s values are less sure."]}}}, "co_reactant_on_the_clean_surface": {"Mo(110)": {"cell": "1.12 nm², 64 atoms before the gas, 3×3 k-points and 510 eV", "whole_molecule": {"held_by": "2 bonds between its H and the face's Mo", "shortest_distances_Å": {"its H to the face's Mo": 1.88}, "its_most_stretched_bond": "H–H, by 17%", "bader_charge_of_the_bound_molecule_e": -0.17, "binding_energy_eV": {"r²SCAN+rVV10": -0.5, "rev-vdW-DF2": -0.4, "optB88-vdW": -0.35, "spread": "0.15 eV (30%)"}, "vibrations": "calculated", "desorption": {"log10_prefactor_per_second_at_400_C": 14.4, "log10_rate_constant_per_second": {"r²SCAN+rVV10": [10.2, 11.2, 11.7], "rev-vdW-DF2": [11.1, 11.9, 12.3], "optB88-vdW": [11.6, 12.3, 12.6], "spread": [1.4, 1.1, 0.9]}}}, "fastest_reaction_by_r²SCAN+rVV10_at_400_C": {"equation": "H₂ → H* + H*", "doubts": ["Some of these results are doubtful; see the notes after them."], "sort": "scission of its H–H bond", "lengths_at_its_top_Å": {"H–H, parting": 1.06}, "bader_charge_of_the_gas's_atoms_at_its_end_e": -0.98, "barrier_eV": {"r²SCAN+rVV10": 0.05, "rev-vdW-DF2": 0.07, "optB88-vdW": 0.08, "spread": "0.03 eV"}, "top_eV": {"r²SCAN+rVV10": -0.45, "rev-vdW-DF2": -0.34, "optB88-vdW": -0.27, "spread": "0.18 eV (40%)"}, "reaction_energy_eV": {"r²SCAN+rVV10": -1.62, "rev-vdW-DF2": -1.41, "optB88-vdW": -1.33, "spread": "0.29 eV (18%)"}, "vibrations": "calculated", "log10_prefactor_per_second_at_400_C": 13.0, "notes_on_the_results": {"doubts": ["By r²SCAN+rVV10 at 400 °C its H could return within a second, so its rate holds only if that H is carried off."]}}, "log10_rate_of_the_fastest_reaction_per_site_per_second": {"r²SCAN+rVV10": [6.2, 6.2, 6.1], "rev-vdW-DF2": [6.2, 6.1, 6.0], "optB88-vdW": [6.2, 6.0, 5.9], "spread": [0.0, 0.2, 0.2]}}}, "comparison": {"about": "These are calculated steps on ideal slabs, and no forecast of whether or where a film grows, even where the methods agree. A rule that we built on such steps called 22 of 50 published cases of selective deposition rightly (44%), where always saying “no selectivity” gets 25. What follows comes from the same states as the rates above. The precursor's uptake is how often an empty site gains it for at least a second. Where the bound molecule stays that long, every collision is assumed to count, less any that a calculated saddle before that state turns back. Otherwise it's the collisions times the chance of its likeliest reaction that leaves its central atom there. It has a range where a product can fall back or carry that atom off, or where the whole molecule, if it ignored its neighbours, would fill most sites but leaves within a second, as the further step that uses that state up takes a second or no time. Where r²SCAN+rVV10 has a by-product leave within that second, its calculated exit is the further step, and gives no range.", "log10_of_the_precursor's_uptake_on_Mo(110)_over_that_on_methoxylated cristobalite": {"r²SCAN+rVV10": ["11.1 to 29.3", "10.0 to 27.1", "9.2 to 25.6"], "rev-vdW-DF2": ["12.7 to 31.8", "11.2 to 29.0", "10.2 to 27.2"], "optB88-vdW": ["10.6 to 29.3", "9.6 to 27.0", "8.9 to 25.6"], "spread": [2.5, 2.0, 1.6]}, "at_400_C": "By r²SCAN+rVV10, on Mo(110) the precursor binds by 6.8 eV and stays, and is assumed to be taken up at every collision, which is an upper limit, as any barrier on its way in is left out. On methoxylated cristobalite the precursor is taken up by reacting (MoCl₅ → MoCl₄* + Cl*, opening one of the face's Si–O bonds), at under 10^-10 s⁻¹, or at very roughly 10^-6 s⁻¹ if the product of another path (OMe* + MoCl₅ → Cl* + MoCl₄(OMe)), which can fall back or desorb, is used up at once. On methoxylated cristobalite that reaction may have an easier way than the one that is given, so the rate may be too low. Its calculated uptake is at least tenfold faster on Mo(110) by all 3 methods."}, "run_times": {"about": "Measured hours of all the calculations that this pair draws on, most of which other records share. A card is a GPU.", "programs": ["dft", "dft", "PET-MAD-S 1.6.0", "simple-dftd3 1.7"], "r²SCAN+rVV10": {"core_hours": 647.72}, "rev-vdW-DF2": {"core_hours": 18.2}, "optB88-vdW": {"core_hours": 25.61}, "HSE06-D3(BJ)": {"core_hours": 41.28}, "searches, and other runs": {"core_hours": 96.23, "card_hours": 0.08}}}